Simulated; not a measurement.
{"formula": "Ca2Ir12Si7", "space_group": "P-6", "property": "orbital make-up of the electronic states", "method": {"name": "r²SCAN, with Löwdin's projections of the states", "program": "our DFT code", "known_error": "In our tests on 61 crystals, our DFT code and VASP agreed within 0.05 eV on a centre and 1 point on a share nine times in ten, but another choice of orbitals often changes a share by 10 to 60% of itself, and typically moves a centre by 0.1 eV, or by 0.3 for an early metal's d and 0.7 for a metal's p."}, "notes": ["Our DFT code projects the states on free atoms' orbitals, made orthogonal by Löwdin's method, and our own script averages over energy, so counts and shares are approximate.", "A shell's centre is the mean energy of the middle 80% of its filled states, over all its element's atoms, and its marks are the means around their 10% and 90% points. Its count includes its share of the bonds, so a formally empty shell has one too.", "Energies are from the Fermi level, and states are counted down to −12 eV, or −17 for Si 3p. A shell may have gaps between its marks, so its centre is a mean and needn't be a level. Weight in a distant band can pull a mark far out, and the centre too.", "Densities of states are of both spins, and are converged to about 5%, except beside narrow peaks and in dips. Those at the Fermi level are averaged over about 0.1 eV, so beside a steep edge they take in its tail.", "The rest of the states lies in shells that aren't named, such as most elements' outer s, or in no orbital, as between the atoms. Most metals' empty p shells aren't projected on, so their neighbours' counts and shares take in part of that weight.", "The empty d shell of Ca is projected on for the shares, and not for the counts.", "The d shell of Ca is wide enough to take in part of the neighbours' states, so its weight at the Fermi level can be too high.", "These states are calculated without spin–orbit coupling, which would split Ir 5d."], "structure": {"cell": {"a": 9.624, "c": 3.9}, "sites": [["Ca", "1a", 0, 0, 0], ["Ca", "1d", "1/3", "2/3", 0.5], ["Ir", "3j", 0.1019, 0.395, 0], ["Ir", "3j", 0.3936, 0.2175, 0], ["Ir", "3k", 0.054, 0.7733, 0.5], ["Ir", "3k", 0.5378, 0.1078, 0.5], ["Si", "1e", "2/3", "1/3", 0], ["Si", "3j", 0.0788, 0.6276, 0], ["Si", "3k", 0.263, 0.0445, 0.5]], "relaxed_in": "r²SCAN", "starting_structure": "a calculated one from the Alexandria database"}, "values": {"filled_shells": {"Ir 5d": {"electrons_per_atom": 8.1, "centre_eV": -3.39, "lower_mark_eV": -6.3, "upper_mark_eV": -1.1}, "Si 3p": {"electrons_per_atom": 2.8, "centre_eV": -4.84, "lower_mark_eV": -7.4, "upper_mark_eV": -1.6}}, "states_at_the_fermi_level_per_eV_per_atom": 0.28, "mean_states_per_eV_per_atom_in_ranges_from_the_fermi_level": {"−1.5 to 0 eV": 0.66, "−0.3 to 0 eV": 0.35, "0 to 0.3 eV": 0.34, "0 to 1.5 eV": 0.39}, "shares_at_the_fermi_level_percent": {"Ir 5d": 70, "Si 3p": 15, "Ca 3d": 4, "the rest": 10}, "states_at_the_fermi_level_per_eV_per_atom_of_its_element": {"Ca 3d": 0.12, "Ir 5d": 0.34, "Si 3p": 0.13}}, "ground_state": {"method": "r²SCAN", "program": "our DFT code", "energy_above_hull_meV_per_atom": 0, "magnetic_order": "none"}, "notes_on_the_results": {"notes": ["Within 1.5 eV of the Fermi level the density of states, per eV and atom and averaged over about 0.1 eV, is highest (1.05) at −1.30 eV. Within 1.5 eV of the Fermi level it is lowest (0.091) at +0.65 eV."]}, "run_times": {"this_property": ["Our DFT code, r²SCAN single point with density of states, 2 runs (21 atoms, 225 k-points, 1,088-point k-mesh for the density of states): 69 to 74 s each on 16 vCPUs (AMD EPYC).", "Of these, the runs added for the analysis of the shells (methods run: r²SCAN) used 18 vCPU-minutes.", "Of these, the runs added for the analysis of the Fermi level (methods run: r²SCAN) used 20 vCPU-minutes.", "A calculation may also rest on runs that weren't added for it."]}}